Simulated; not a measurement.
{"formula": "Ba2SrUO6", "space_group": "Fm-3m", "property": "effective masses", "method": {"name": "r²SCAN without spin–orbit coupling or phonons, as the bare bands' conductivity masses, averaged over each edge's carriers at 300 K", "program": "The DFT code and BoltzTraP2 26.3.1"}, "notes": ["The distance to the next band is the least at one k-point, among the states within 0.1 eV of the edge.", "Values are capped at 50 mₑ. A heavier mass is only rough, and the interpolation's noise can make it far too light.", "In reality an actinide's 5f bands are much changed by spin–orbit coupling and by correlation, which are left out, so the figures for any edge that is made of them are only a rough guide.", "The remaining notes are on the crystal's structure and ground state.", "A real form can lie above another if it is made at high pressure or temperature. DFT can also misrank two forms, as r²SCAN puts rutile above anatase, and hcp Co above bcc.", "Where empty 5f levels set the gap, that in r²SCAN can be far narrower than a hybrid functional's, and we haven't tested it against measurement.", "With spin–orbit coupling a gap in r²SCAN is usually too narrow, so it needn't be nearer the real one than the gap without."], "caution": "Some of these results are doubtful; see the notes after them.", "values": {"electron_mass_mₑ": "over 50", "electron_density_of_states_mass_mₑ": "over 50", "conduction_bottom_at": "L", "distance_to_the_next_conduction_band_eV": 0.79, "hole_mass_mₑ": 1.7, "hole_density_of_states_mass_mₑ": 14, "effective_density_of_valence_states_at_300_K_per_cm3": 1.4e+21, "valence_top_at": "X", "distance_to_the_next_valence_band_eV": 0.0}, "structure": {"cell": {"a": 8.913}, "sites": [["Ba", "8c", 0.25, 0.25, 0.25], ["Sr", "4a", 0, 0, 0], ["U", "4b", 0.5, 0.5, 0.5], ["O", "24e", 0.2674, 0, 0]], "relaxed_in": "r²SCAN", "starting_structure": "a calculated one from the Materials Project"}, "ground_state": {"method": "r²SCAN", "program": "dft", "energy_above_hull_meV_per_atom": 74, "magnetic_order": "none"}, "notes_on_the_results": {"notes": ["The conduction band comes within 0.02 eV of its bottom at X too.", "Electrons, whose edge lies at L: 1800 mₑ in all directions. Their band comes within 0.02 eV of that edge at X, where the gap counts as direct. Their density-of-states mass, with all bands and valleys, is 52 mₑ. At the edge's own wavevector, the next band lies 0.79 eV higher. Among the states within 0.1 eV of the edge, that vertical distance is no smaller.", "With spin–orbit coupling the valence top is at W, so the holes' masses may differ from these.", "The remaining notes are on the crystal's structure and ground state.", "The crystal lies 74 meV per atom above another structure of this formula, one from the Materials Project in space group P2_1/c."], "on_the_method": {"known_error": "We have no test on bands as narrow as its electrons', whose masses depend strongly on the functional, and whose real carriers often hop as small polarons."}}, "run_times": {"this_property": ["r²SCAN single point with band energies, 4 runs (10 atoms, 4×4×4 k-mesh): from 5 s (bands at 2 k-points) to 19 s (bands at 124 k-points) on 4 vCPUs (AMD EPYC), summing to 48 s.", "r²SCAN single point with band energies, 3 runs (10 atoms, 4×4×4 k-mesh): from 7 s (bands at 248 k-points) to 11 s (bands at 320 k-points) on 16 vCPUs (AMD EPYC), summing to 28 s.", "BoltzTraP2, band interpolation and Boltzmann transport (10 atoms, 7 bands, 432 irreducible k-points): 17 s on 4 vCPUs (AMD EPYC).", "Together these used 12 vCPU-minutes."]}}